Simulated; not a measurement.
{"formula": "La2FeRhSi2", "space_group": "P-4m2", "property": "altermagnetism and spin splitting", "method": {"name": "r²SCAN", "program": "dft", "known_error": "Its classing of a given order agreed with a second analysis for all 137 antiferromagnets in our tests, so it is as sure as the calculated order and structure."}, "notes": ["These values belong to the calculated collinear order, which may well not be the real one, and another order would have others.", "In the calculated order, spins are opposed in all of the Fe–Fe pairs at 4.24 Å and in none at 6.00 Å. The real crystal's pattern can be another.", "The remaining notes are on the crystal's structure and ground state.", "r²SCAN puts the magnetic metals Cr, Fe and Co too low in energy beside many of their compounds, so one that has been made can seem unstable, most of all where that element is among its competing phases.", "r²SCAN can give a metal moments that are too large, or that the real one lacks, and can choose the wrong order."], "structure": {"cell": {"a": 4.243, "c": 7.01}, "sites": [["La", "2g", 0, 0.5, 0.3178], ["Fe", "1a", 0, 0, 0], ["Rh", "1b", 0.5, 0.5, 0], ["Si", "2g", 0, 0.5, 0.8296]], "relaxed_in": "r²SCAN", "starting_structure": "a calculated one, made by putting other elements into a structure from the Materials Project or the Crystallography Open Database and relaxing it with the learned potential PET-OMat"}, "values": {"is_altermagnet": false, "largest_spin_moment_within_a_sphere_μB": 2.3}, "ground_state": {"method": "r²SCAN", "program": "dft", "energy_above_hull_meV_per_atom": 74, "magnetic_order": "antiferromagnetic"}, "notes_on_the_results": {"notes": ["It isn't an altermagnet, since a translation takes one spin's atoms to the other's, which makes the two spins' bands the same at every k-point. None of the orders that were searched is one."]}}